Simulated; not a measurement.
{"formula": "AuSc6Se5", "space_group": "C2/m", "property": "Mössbauer parameters", "of": {"nucleus": "197Au"}, "method": {"name": "r²SCAN", "program": "dft", "known_error": "Those of linear gold(I) were 11 to 38% too small, and those of square-planar gold(III) up to 1.9 mm/s off, most of all where the measured one is near zero."}, "notes": ["Spin–orbit coupling is left out, which can move the gradients at and beside Au. In our tests it moved some heavy elements' by next to nothing, and Bi's in Bi₂Se₃ by over half.", "Where the asymmetry is near 1, the signs and Vzz's axis say little.", "The line was fitted to shifts from −1.47 to +2.45 mm/s, so one outside that range may be further off."], "values": {"sites": {"Au": {"isomer_shift_mm_per_s": null, "quadrupole_splitting_mm_per_s": 0.34, "Vzz_1e21_V_per_m2": 2.85, "asymmetry": 0.84, "Vzz_axis": "along b"}}}, "structure": {"cell": {"a": 6.734, "b": 11.65, "c": 6.723, "beta": 109.38}, "sites": [["Au", "2a", 0, 0, 0], ["Sc", "4i", 0.2447, 0, 0.7544], ["Sc", "8j", 0.2444, 0.1637, 0.2439], ["Se", "2d", 0, 0.5, 0.5], ["Se", "4g", 0, 0.3343, 0], ["Se", "4h", 0, 0.1704, 0.5]], "relaxed_in": "r²SCAN", "starting_structure": "a calculated one from the Alexandria database"}, "ground_state": {"method": "r²SCAN", "program": "dft", "energy_above_hull_meV_per_atom": 11, "magnetic_order": "none"}, "notes_on_the_results": {"notes": ["The parameters are for atoms at rest. Velocities are for the γ ray of 77.3 keV. The splitting has the sign of eQVzz, for the ground level's tabulated quadrupole moment Q of +547 mb (Stone, IAEA, INDC(NDS)-0833, 2021).", "At Au the isomer shift comes out as +8.38 mm/s.", "At Au, a coarser mesh of k-points changes the quadrupole splitting by 0.07 mm/s.", "By Löwdin's projections in the DFT code, Au's d orbitals hold 9.50 electrons, and dxy + dx²−y² − (dxz + dyz)/2 − dz² is 0.00, with z along the axis of Vzz. These counts move charge from anions to cations, so they compare only between sites with like neighbours, and to about 0.03 electron. A positive imbalance makes Vzz more positive, but uneven p orbitals, which aren't counted, often outweigh it.", "The isomer shift is against a source in Pt, from the density at the nucleus by a straight line that is fitted to the measured shifts of 12 sites. It misses those by nearly a fifth of their range, so the shift isn't given as a value."]}, "run_times": {"this_property": ["r²SCAN single point with electric field gradients (12 atoms, 768 k-points): 2.3 min on 4 vCPUs (Intel Xeon).", "r²SCAN single point with electric field gradients on a coarser k-mesh as a check (12 atoms, 360 k-points): 62 s on 4 vCPUs (Intel Xeon).", "r²SCAN single point (12 atoms, 360 k-points): 21 s on 16 vCPUs (AMD EPYC).", "Together these used 19 vCPU-minutes."]}}